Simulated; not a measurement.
{"series": "on hydroxylated β-Ga₂O₃(010), with 5.8 terminal OH and 5.8 bridging OH per nm²: MMe₃ binds at O–H and loses Me as CH₄", "what_changes": "the central atom M", "about": "These values are gathered from the members' own records, and the series may have further members that aren't given here. A pair of members is compared in the methods that have both. The methods disagree on it if two put it in opposite orders, each by more than any stated margin, and it's otherwise too close to tell if one is within that margin. Signs are counted likewise. A percentage is null where the mean size is within the margin. Agreement between methods doesn't show that they're right.", "quantities": [{"quantity": "the barrier from the lowest earlier minimum on the surface to the saddle, in eV", "methods_and_checks": ["Plane-wave PAW DFT on slabs in the DFT code, with no zero-point terms. A learned potential proposed the structures, r²SCAN+rVV10 converged them, and any other method is a single point on those. This sort of step missed our check against measurements. Against 4 measured apparent activation energies, of silanes with silica's OH and of water with Al–CH₃, with zero-point terms added, r²SCAN+rVV10 was off by 0.27 eV on average (31% of their mean size), and too low in 2. On the same structures the error was 0.26 eV (30%) in HSE06-D3(BJ), 0.28 eV (33%) in rev-vdW-DF2, 0.48 eV (56%) in RPBE. Of 5 differences over 0.3 eV between those cases, r²SCAN+rVV10 had the right sign in 3, and was off by 0.45 eV (55%) on average. One reference was measured in supercritical CO₂, and one is our slope through two measured rates. No barrier of a metal precursor, or on a nitride, was checked. As a rough test of energies, one molecule's ligand exchanges in r²SCAN+rVV10 released this share of a whole cycle's measured heat, which includes the film's condensation: 72% for Al₂O₃. RPBE has no dispersion term, so can put a state that dispersion binds, as it does a large adsorbed molecule, far too high. The methods' agreement is therefore also counted without it."], "members": [{"member": "Al (monomer)", "r²SCAN+rVV10": 0.51, "HSE06-D3(BJ)": 0.55, "rev-vdW-DF2": 0.46, "RPBE": 0.51, "ωB97M-V": 0.67}, {"member": "Ga", "r²SCAN+rVV10": 0.77, "HSE06-D3(BJ)": 0.84, "rev-vdW-DF2": 0.74, "RPBE": 0.88, "ωB97M-V": 0.95}], "agreement": {"margin": 0.03, "all methods but RPBE": {"on_each_member's_sign": {"agree": 2, "disagree": 0}, "on_each_pair's_order": {"agree": 1, "disagree": 0}}, "all methods": {"on_each_member's_sign": {"agree": 2, "disagree": 0}, "on_each_pair's_order": {"agree": 1, "disagree": 0}}, "HSE06-D3(BJ) against r²SCAN+rVV10": {"on_each_member's_sign": {"agree": 2, "disagree": 0}, "on_each_pair's_order": {"agree": 1, "disagree": 0}, "mean_difference": 0.055, "mean_absolute_difference_as_percent_of_the_mean_size": 8.6, "mean_absolute_difference_in_changes_between_members_as_percent_of_their_mean_size": 11.5}, "rev-vdW-DF2 against r²SCAN+rVV10": {"on_each_member's_sign": {"agree": 2, "disagree": 0}, "on_each_pair's_order": {"agree": 1, "disagree": 0}, "mean_difference": -0.04, "mean_absolute_difference_as_percent_of_the_mean_size": 6.3, "mean_absolute_difference_in_changes_between_members_as_percent_of_their_mean_size": 7.7}, "ωB97M-V against r²SCAN+rVV10": {"on_each_member's_sign": {"agree": 2, "disagree": 0}, "on_each_pair's_order": {"agree": 1, "disagree": 0}, "mean_difference": 0.17, "mean_absolute_difference_as_percent_of_the_mean_size": 26.6, "mean_absolute_difference_in_changes_between_members_as_percent_of_their_mean_size": 7.7}, "RPBE against r²SCAN+rVV10": {"on_each_member's_sign": {"agree": 2, "disagree": 0}, "on_each_pair's_order": {"agree": 1, "disagree": 0}, "mean_difference": 0.055, "mean_absolute_difference_as_percent_of_the_mean_size": 8.6, "mean_absolute_difference_in_changes_between_members_as_percent_of_their_mean_size": 42.3}}}, {"quantity": "the largest rise on the whole way from the reactants to the products, any desorption included, in eV", "methods_and_checks": ["Plane-wave PAW DFT on slabs in the DFT code, with no zero-point terms. A learned potential proposed the structures, r²SCAN+rVV10 converged them, and any other method is a single point on those. This sort of step missed our check against measurements. Against 4 measured apparent activation energies, of silanes with silica's OH and of water with Al–CH₃, with zero-point terms added, r²SCAN+rVV10 was off by 0.27 eV on average (31% of their mean size), and too low in 2. On the same structures the error was 0.26 eV (30%) in HSE06-D3(BJ), 0.28 eV (33%) in rev-vdW-DF2, 0.48 eV (56%) in RPBE. Of 5 differences over 0.3 eV between those cases, r²SCAN+rVV10 had the right sign in 3, and was off by 0.45 eV (55%) on average. One reference was measured in supercritical CO₂, and one is our slope through two measured rates. No barrier of a metal precursor, or on a nitride, was checked. As a rough test of energies, one molecule's ligand exchanges in r²SCAN+rVV10 released this share of a whole cycle's measured heat, which includes the film's condensation: 72% for Al₂O₃. RPBE has no dispersion term, so can put a state that dispersion binds, as it does a large adsorbed molecule, far too high. The methods' agreement is therefore also counted without it."], "members": [{"member": "Al (monomer)", "r²SCAN+rVV10": 0.51, "HSE06-D3(BJ)": 0.55, "rev-vdW-DF2": 0.46, "RPBE": 0.51, "ωB97M-V": 0.67}, {"member": "Ga", "r²SCAN+rVV10": 0.77, "HSE06-D3(BJ)": 0.84, "rev-vdW-DF2": 0.74, "RPBE": 0.99, "ωB97M-V": 0.95}], "agreement": {"margin": 0.03, "all methods but RPBE": {"on_each_member's_sign": {"agree": 2, "disagree": 0}, "on_each_pair's_order": {"agree": 1, "disagree": 0}}, "all methods": {"on_each_member's_sign": {"agree": 2, "disagree": 0}, "on_each_pair's_order": {"agree": 1, "disagree": 0}}, "HSE06-D3(BJ) against r²SCAN+rVV10": {"on_each_member's_sign": {"agree": 2, "disagree": 0}, "on_each_pair's_order": {"agree": 1, "disagree": 0}, "mean_difference": 0.055, "mean_absolute_difference_as_percent_of_the_mean_size": 8.6, "mean_absolute_difference_in_changes_between_members_as_percent_of_their_mean_size": 11.5}, "rev-vdW-DF2 against r²SCAN+rVV10": {"on_each_member's_sign": {"agree": 2, "disagree": 0}, "on_each_pair's_order": {"agree": 1, "disagree": 0}, "mean_difference": -0.04, "mean_absolute_difference_as_percent_of_the_mean_size": 6.3, "mean_absolute_difference_in_changes_between_members_as_percent_of_their_mean_size": 7.7}, "ωB97M-V against r²SCAN+rVV10": {"on_each_member's_sign": {"agree": 2, "disagree": 0}, "on_each_pair's_order": {"agree": 1, "disagree": 0}, "mean_difference": 0.17, "mean_absolute_difference_as_percent_of_the_mean_size": 26.6, "mean_absolute_difference_in_changes_between_members_as_percent_of_their_mean_size": 7.7}, "RPBE against r²SCAN+rVV10": {"on_each_member's_sign": {"agree": 2, "disagree": 0}, "on_each_pair's_order": {"agree": 1, "disagree": 0}, "mean_difference": 0.11, "mean_absolute_difference_as_percent_of_the_mean_size": 17.2, "mean_absolute_difference_in_changes_between_members_as_percent_of_their_mean_size": 84.6}}}, {"quantity": "the saddle's energy from the gas, in eV", "methods_and_checks": ["Plane-wave PAW DFT on slabs in the DFT code, with no zero-point terms. A learned potential proposed the structures, r²SCAN+rVV10 converged them, and any other method is a single point on those. This sort of step missed our check against measurements. Against 4 measured apparent activation energies, of silanes with silica's OH and of water with Al–CH₃, with zero-point terms added, r²SCAN+rVV10 was off by 0.27 eV on average (31% of their mean size), and too low in 2. On the same structures the error was 0.26 eV (30%) in HSE06-D3(BJ), 0.28 eV (33%) in rev-vdW-DF2, 0.48 eV (56%) in RPBE. Of 5 differences over 0.3 eV between those cases, r²SCAN+rVV10 had the right sign in 3, and was off by 0.45 eV (55%) on average. One reference was measured in supercritical CO₂, and one is our slope through two measured rates. No barrier of a metal precursor, or on a nitride, was checked. As a rough test of energies, one molecule's ligand exchanges in r²SCAN+rVV10 released this share of a whole cycle's measured heat, which includes the film's condensation: 72% for Al₂O₃. RPBE has no dispersion term, so can put a state that dispersion binds, as it does a large adsorbed molecule, far too high. The methods' agreement is therefore also counted without it."], "members": [{"member": "Al (monomer)", "r²SCAN+rVV10": -1.06, "HSE06-D3(BJ)": -0.98, "rev-vdW-DF2": -0.85, "RPBE": 0.24, "ωB97M-V": -0.86}, {"member": "Ga", "r²SCAN+rVV10": -0.34, "HSE06-D3(BJ)": -0.24, "rev-vdW-DF2": -0.13, "RPBE": 0.99, "ωB97M-V": -0.13}], "agreement": {"margin": 0.03, "all methods but RPBE": {"on_each_member's_sign": {"agree": 2, "disagree": 0}, "on_each_pair's_order": {"agree": 1, "disagree": 0}}, "all methods": {"on_each_member's_sign": {"agree": 0, "disagree": 2}, "on_each_pair's_order": {"agree": 1, "disagree": 0}}, "HSE06-D3(BJ) against r²SCAN+rVV10": {"on_each_member's_sign": {"agree": 2, "disagree": 0}, "on_each_pair's_order": {"agree": 1, "disagree": 0}, "mean_difference": 0.09, "mean_absolute_difference_as_percent_of_the_mean_size": 12.9, "mean_absolute_difference_in_changes_between_members_as_percent_of_their_mean_size": 2.8}, "rev-vdW-DF2 against r²SCAN+rVV10": {"on_each_member's_sign": {"agree": 2, "disagree": 0}, "on_each_pair's_order": {"agree": 1, "disagree": 0}, "mean_difference": 0.21, "mean_absolute_difference_as_percent_of_the_mean_size": 30.0, "mean_absolute_difference_in_changes_between_members_as_percent_of_their_mean_size": 0.0}, "ωB97M-V against r²SCAN+rVV10": {"on_each_member's_sign": {"agree": 2, "disagree": 0}, "on_each_pair's_order": {"agree": 1, "disagree": 0}, "mean_difference": 0.205, "mean_absolute_difference_as_percent_of_the_mean_size": 29.3, "mean_absolute_difference_in_changes_between_members_as_percent_of_their_mean_size": 1.4}, "RPBE against r²SCAN+rVV10": {"on_each_member's_sign": {"agree": 0, "disagree": 2}, "on_each_pair's_order": {"agree": 1, "disagree": 0}, "mean_difference": 1.31, "mean_absolute_difference_as_percent_of_the_mean_size": 187.9, "mean_absolute_difference_in_changes_between_members_as_percent_of_their_mean_size": 4.2}}}, {"quantity": "the adsorption energy, in eV", "methods_and_checks": ["Plane-wave PAW DFT on slabs in the DFT code, with no zero-point terms. A learned potential proposed the structures, r²SCAN+rVV10 converged them, and any other method is a single point on those. This sort of step missed our check against measurements. Against 4 measured apparent activation energies, of silanes with silica's OH and of water with Al–CH₃, with zero-point terms added, r²SCAN+rVV10 was off by 0.27 eV on average (31% of their mean size), and too low in 2. On the same structures the error was 0.26 eV (30%) in HSE06-D3(BJ), 0.28 eV (33%) in rev-vdW-DF2, 0.48 eV (56%) in RPBE. Of 5 differences over 0.3 eV between those cases, r²SCAN+rVV10 had the right sign in 3, and was off by 0.45 eV (55%) on average. One reference was measured in supercritical CO₂, and one is our slope through two measured rates. No barrier of a metal precursor, or on a nitride, was checked. As a rough test of energies, one molecule's ligand exchanges in r²SCAN+rVV10 released this share of a whole cycle's measured heat, which includes the film's condensation: 72% for Al₂O₃. RPBE has no dispersion term, so can put a state that dispersion binds, as it does a large adsorbed molecule, far too high. The methods' agreement is therefore also counted without it."], "members": [{"member": "Al (monomer)", "r²SCAN+rVV10": -1.57, "HSE06-D3(BJ)": -1.54, "rev-vdW-DF2": -1.31, "RPBE": -0.27, "ωB97M-V": -1.53}, {"member": "Ga", "r²SCAN+rVV10": -1.11, "HSE06-D3(BJ)": -1.08, "rev-vdW-DF2": -0.87, "RPBE": 0.11, "ωB97M-V": -1.08}], "agreement": {"margin": 0.03, "all methods but RPBE": {"on_each_member's_sign": {"agree": 2, "disagree": 0}, "on_each_pair's_order": {"agree": 1, "disagree": 0}}, "all methods": {"on_each_member's_sign": {"agree": 1, "disagree": 1}, "on_each_pair's_order": {"agree": 1, "disagree": 0}}, "HSE06-D3(BJ) against r²SCAN+rVV10": {"on_each_member's_sign": {"agree": 2, "disagree": 0}, "on_each_pair's_order": {"agree": 1, "disagree": 0}, "mean_difference": 0.03, "mean_absolute_difference_as_percent_of_the_mean_size": 2.2, "mean_absolute_difference_in_changes_between_members_as_percent_of_their_mean_size": 0.0}, "rev-vdW-DF2 against r²SCAN+rVV10": {"on_each_member's_sign": {"agree": 2, "disagree": 0}, "on_each_pair's_order": {"agree": 1, "disagree": 0}, "mean_difference": 0.25, "mean_absolute_difference_as_percent_of_the_mean_size": 18.7, "mean_absolute_difference_in_changes_between_members_as_percent_of_their_mean_size": 4.3}, "ωB97M-V against r²SCAN+rVV10": {"on_each_member's_sign": {"agree": 2, "disagree": 0}, "on_each_pair's_order": {"agree": 1, "disagree": 0}, "mean_difference": 0.035, "mean_absolute_difference_as_percent_of_the_mean_size": 2.6, "mean_absolute_difference_in_changes_between_members_as_percent_of_their_mean_size": 2.2}, "RPBE against r²SCAN+rVV10": {"on_each_member's_sign": {"agree": 1, "disagree": 1}, "on_each_pair's_order": {"agree": 1, "disagree": 0}, "mean_difference": 1.26, "mean_absolute_difference_as_percent_of_the_mean_size": 94.0, "mean_absolute_difference_in_changes_between_members_as_percent_of_their_mean_size": 17.4}}}, {"quantity": "the reaction energy, in eV", "methods_and_checks": ["Plane-wave PAW DFT on slabs in the DFT code, with no zero-point terms. A learned potential proposed the structures, r²SCAN+rVV10 converged them, and any other method is a single point on those. This sort of step missed our check against measurements. Against 4 measured apparent activation energies, of silanes with silica's OH and of water with Al–CH₃, with zero-point terms added, r²SCAN+rVV10 was off by 0.27 eV on average (31% of their mean size), and too low in 2. On the same structures the error was 0.26 eV (30%) in HSE06-D3(BJ), 0.28 eV (33%) in rev-vdW-DF2, 0.48 eV (56%) in RPBE. Of 5 differences over 0.3 eV between those cases, r²SCAN+rVV10 had the right sign in 3, and was off by 0.45 eV (55%) on average. One reference was measured in supercritical CO₂, and one is our slope through two measured rates. No barrier of a metal precursor, or on a nitride, was checked. As a rough test of energies, one molecule's ligand exchanges in r²SCAN+rVV10 released this share of a whole cycle's measured heat, which includes the film's condensation: 72% for Al₂O₃. RPBE has no dispersion term, so can put a state that dispersion binds, as it does a large adsorbed molecule, far too high. The methods' agreement is therefore also counted without it."], "members": [{"member": "Al (monomer)", "r²SCAN+rVV10": -3.17, "HSE06-D3(BJ)": -3.11, "rev-vdW-DF2": -2.86, "RPBE": -2.14, "ωB97M-V": -3.14}, {"member": "Ga", "r²SCAN+rVV10": -2.07, "HSE06-D3(BJ)": -1.98, "rev-vdW-DF2": -1.78, "RPBE": -0.91, "ωB97M-V": -2.02}], "agreement": {"margin": 0.03, "all methods but RPBE": {"on_each_member's_sign": {"agree": 2, "disagree": 0}, "on_each_pair's_order": {"agree": 1, "disagree": 0}}, "all methods": {"on_each_member's_sign": {"agree": 2, "disagree": 0}, "on_each_pair's_order": {"agree": 1, "disagree": 0}}, "HSE06-D3(BJ) against r²SCAN+rVV10": {"on_each_member's_sign": {"agree": 2, "disagree": 0}, "on_each_pair's_order": {"agree": 1, "disagree": 0}, "mean_difference": 0.075, "mean_absolute_difference_as_percent_of_the_mean_size": 2.9, "mean_absolute_difference_in_changes_between_members_as_percent_of_their_mean_size": 2.7}, "rev-vdW-DF2 against r²SCAN+rVV10": {"on_each_member's_sign": {"agree": 2, "disagree": 0}, "on_each_pair's_order": {"agree": 1, "disagree": 0}, "mean_difference": 0.3, "mean_absolute_difference_as_percent_of_the_mean_size": 11.5, "mean_absolute_difference_in_changes_between_members_as_percent_of_their_mean_size": 1.8}, "ωB97M-V against r²SCAN+rVV10": {"on_each_member's_sign": {"agree": 2, "disagree": 0}, "on_each_pair's_order": {"agree": 1, "disagree": 0}, "mean_difference": 0.04, "mean_absolute_difference_as_percent_of_the_mean_size": 1.5, "mean_absolute_difference_in_changes_between_members_as_percent_of_their_mean_size": 1.8}, "RPBE against r²SCAN+rVV10": {"on_each_member's_sign": {"agree": 2, "disagree": 0}, "on_each_pair's_order": {"agree": 1, "disagree": 0}, "mean_difference": 1.09, "mean_absolute_difference_as_percent_of_the_mean_size": 41.8, "mean_absolute_difference_in_changes_between_members_as_percent_of_their_mean_size": 11.8}}}]}